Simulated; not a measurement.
{"formula": "ZnGaAl3", "space_group": "P2_1/m", "property": "plasma frequency and Fermi velocity", "method": {"name": "r²SCAN", "program": "The DFT code and BoltzTraP2 26.3.1", "known_error": "In our tests on 28 metals, its plasma frequencies missed the measured ones by 13% in the median and were mostly too high, most of all in the magnets Fe and FeSn, at 1.7 and 2.6 times the measured."}, "notes": ["BoltzTraP2 interpolated the bands from 15283 irreducible k-points. The sums over the Fermi surface are at 300 K, without spin–orbit coupling. The plasma frequency is Drude's, unscreened. All electrons are taken to have one mean free path λ, which isn't calculated. Correlations that make electrons heavier are left out."], "structure": {"cell": {"a": 4.797, "b": 5.675, "c": 6.467, "beta": 111.45}, "sites": [["Zn", "2e", 0.0026, 0.25, 0.0035], ["Ga", "2e", 0.3888, 0.25, 0.7738], ["Al", "2e", 0.6162, 0.25, 0.2334], ["Al", "4f", 0.1867, -0.0003, 0.3737]], "relaxed_in": "r²SCAN", "starting_structure": "a calculated one from the Alexandria database"}, "values": {"plasma_frequency_eV": 9.67, "rms_fermi_velocity_1e5_m_per_s": 12.5, "resistivity_times_mean_free_path_1e-16_ohm_m2": 6.94, "lowest_plasma_frequency_eV": 8.52, "highest_plasma_frequency_eV": 10.33, "resistivity_times_mean_free_path_along_best_axis_1e-16_ohm_m2": 6.14, "resistivity_times_mean_free_path_along_worst_axis_1e-16_ohm_m2": 8.38}, "ground_state": {"method": "r²SCAN", "program": "dft", "energy_above_hull_meV_per_atom": 94, "magnetic_order": "none"}, "notes_on_the_results": {"notes": ["The plasma frequency is 10.33 eV along a, 10.07 along b and 8.52 normal to the ab plane, with a root mean square of 9.67. On their own k-mesh, these sums have 0.37 states per eV and atom at the Fermi level.", "The resistivity times λ is 6.14 × 10⁻¹⁶ Ω m² along a, 6.64 along b and 8.38 normal to the ab plane, with a harmonic mean of 6.94.", "The remaining notes are on the crystal's structure and ground state.", "The crystal's structure is within 0.1 Å of space group Cmcm."]}, "run_times": {"this_property": ["r²SCAN single point with band energies, 22 runs (10 atoms, 288 k-points): from 5 s (bands at 138 k-points) to 49 s (bands at 1,817 k-points) on 16 vCPUs, summing to 6.7 min.", "BoltzTraP2, band interpolation and Boltzmann transport, 4 runs (10 atoms, 8 bands): from 18 s (382 irreducible k-points) to 67 s (2,656 irreducible k-points) on 4 vCPUs (AMD EPYC), summing to 2.1 min.", "BoltzTraP2, band interpolation and Boltzmann transport, 2 runs (10 atoms, 8 bands): 2.5 min (7,268 irreducible k-points) and 15 min (15,283 irreducible k-points) on 32 vCPUs (Intel Xeon).", "Together these used 11 vCPU-hours."]}}